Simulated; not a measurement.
{"step": "CHOH* → COH* + H*", "face": "TiN(100)", "about": "Part of a network of reactions for the thermal atomic layer deposition of TiN on itself. The slab was cut from the crystal at rev-vdW-DF2's lattice (a = 4.230 Å), and is 6.4 Å thick, with its lowest 50% of atoms held and N and Ti outermost. In rev-vdW-DF2 it had the lowest surface energy of 6 endings with the film's own formula, of 6 low-index faces that aren't polar, each in its smallest cell. In rev-vdW-DF2's tests of this slab with Cl, CO and an adatom, a finer k-mesh than the energies' moved an energy of adsorption by up to 0.03 eV (1.4%), a wider cell (where the site was the same) by 0.010 eV (0.5%), and more held layers by 0.12 eV (6.2%), where the percentages are of those energies' mean size. Its low work function can bring the program's warning of density in the vacuum, but 7.5 Å more vacuum moved the energies of NH₃, NH₂ and Br by under 0.001 eV (0.1% of their binding). Vibrations are taken on a rigid slab, so by the reduced mass the stretch of a bond to one of its N, other than H's, can be a quarter or more too low.", "method": "Plane-wave PAW DFT in our DFT code. rev-vdW-DF2 made the structures and vibrations, from starts that learned potentials proposed, and r²SCAN+rVV10, optB88-vdW and RPBE are single points on those structures. optB88-vdW is close kin to rev-vdW-DF2, so their agreement shows little, and RPBE has no dispersion, so it binds large fragments too weakly. A star marks what is adsorbed. Each fragment is alone in its cell on a clean face, where a film that grows is crowded and rough. Energies are electronic, with no zero-point energy unless they say so. The slab is Ti48N48, with its lowest 48 atoms held, in a cell of 1.07 nm² by 22.5 Å, with a dipole correction. Its k-mesh is 2×2 shifted for structures and 3×3 for energies, which are extrapolated from a Gaussian smearing of 0.2 eV. Each energy had a search for lower electronic states. rev-vdW-DF2's also tested for a magnet, and the other methods have spin only where it found one. Wavenumbers are with the slab held still, so by the reduced mass the stretch of a bond to one of its atoms is too low, by up to about half where that atom is much the lighter. Reactants and products are each at their lowest found, and apart, from runs that aren't among those timed here. Atoms count as bonded within 1.22 times the sum of their covalent radii plus 0.1 Å, and hollows of different stacking aren't told apart.", "search": "The learned potential PET-MAD began 18 scans and 40 guesses with the bonds half made, and refined the lowest, which it also tried at 24 other places. Another learned potential climbed from 32 copies of the lowest tops. DFT tried 2 of the lowest paths, and a lower one may exist. Moves between sites and conformers are taken to be faster than the step. One calculator jumped between all these structures, which is the likely cause of any warning on its trajectory's energy.", "known_errors": ["Against 15 barriers of small molecules on Ru, Rh, Ir and NiAl, derived from measurements (three are those of functionals that match molecular beams, one of them RPBE), the mean absolute error was 0.41 eV (46% of the mean size) in rev-vdW-DF2, 0.50 (55%) in r²SCAN+rVV10, 0.35 (39%) in optB88-vdW and 0.16 (18%) in RPBE. On average rev-vdW-DF2 put the 7 from the gas 0.56 eV (77%) too low, the 5 splittings on the surface 0.29 eV (31%) too low and the 3 recombinations 0.28 eV (22%) too high. In rev-vdW-DF2, 29 differences between them of over 0.2 eV (0.87 on average) were 58% off, and 86% had the right sign. So rev-vdW-DF2 missed our pass mark (0.2 eV and 25%, with differences under 50% off and 85% right in sign). RPBE met it. Trends between faces are barely tested. No measured case had a halogen, a precursor or a large ligand, or was on Mo or a silicide.", "A random 162 steps were searched again on PET-MAD alone, about three times as hard and from another seed. In rev-vdW-DF2 its top was over 0.1 eV lower (about 14% of a typical barrier) in 24, and that much higher in 11. Only 10 of the lower ones were converged saddles that lead to the products, and those were at most 0.5 eV lower.", "As a test of the program alone, VASP made r²SCAN+rVV10 single points on the same structures for 1099 steps of smaller fragments without spin. Its barriers differed from our DFT code's by a mean 0.004 eV (0.6% of their mean size), and by at most 0.03."], "outcome": "The top is a saddle that was converged on DFT's forces, with a negative curvature along its mode. DFT relaxations from its two sides gave the structures before and after it. Those could stop at 0.05 eV/Å, so either may be a shelf and no true minimum.", "top_above_the_reactants_eV": {"rev-vdW-DF2": 1.25, "r²SCAN+rVV10": 1.29, "optB88-vdW": 1.24, "RPBE": 1.22, "range": "0.07 eV, 6% of their mean size (0.05 eV without RPBE)"}, "reaction_energy_eV": {"rev-vdW-DF2": 1.08, "r²SCAN+rVV10": 1.0, "optB88-vdW": 1.02, "RPBE": 0.99, "range": "0.09 eV, 9% of their mean size (0.08 eV without RPBE)", "signs": "agree"}, "rates": {"about": "By transition-state theory, at kT/h over the highest in free energy of the top and the two sides, with no tunnelling, diffusion or count of equivalent paths. Where two fragments meet, a constant is per site, and is to be multiplied by both coverages. The adsorbate's atoms vibrate harmonically on a rigid slab, with imaginary modes and those under 50 cm⁻¹ raised to that, which understates the entropy of what is loosely bound.", "°C": [200, 300, 400], "forward": {"rev-vdW-DF2_zero_point_change_to_the_top_eV": -0.16, "rev-vdW-DF2_prefactor_over_the_top_at_300_°C_per_s": "2.2e+13", "log10_rate_constant_per_s": {"rev-vdW-DF2": [1.6, 3.7, 5.2], "r²SCAN+rVV10": [1.3, 3.5, 5.0], "optB88-vdW": [1.8, 3.9, 5.3], "RPBE": [2.0, 4.0, 5.5], "range": [0.7, 0.5, 0.5], "range_without_RPBE": [0.5, 0.4, 0.3]}}, "backward": {"rev-vdW-DF2_zero_point_change_to_the_top_eV": 0.01, "rev-vdW-DF2_prefactor_over_the_top_at_300_°C_per_s": "3.6e+12", "log10_rate_constant_per_s": {"rev-vdW-DF2": [10.6, 11.0, 11.2], "r²SCAN+rVV10": [9.5, 10.0, 10.4], "optB88-vdW": [10.1, 10.6, 10.9], "RPBE": [10.0, 10.5, 10.8], "range": [1.1, 1.0, 0.8], "range_without_RPBE": [1.1, 1.0, 0.8]}}}, "in_rev-vdW-DF2": {"apart": {"CHOH*": "C to 1 N and 1 Ti; O to 1 Ti", "COH*": "C to 1 N and 2 Ti", "H*": "H to 1 Ti"}, "along_the_path": {"before": {"eV_against_the_top_on_the_structures_mesh": -1.26, "parting_C1–H2_Å": 1.11, "bonded": "C to 1 N and 1 Ti; O to 1 Ti"}, "top": {"eV_against_the_top_on_the_structures_mesh": 0.0, "parting_C1–H2_Å": 2.07, "bonded": "C to 1 N and 2 Ti; H to 1 Ti"}, "after": {"eV_against_the_top_on_the_structures_mesh": -0.02, "parting_C1–H2_Å": 2.51, "bonded": "C to 1 N and 3 Ti; H to 1 Ti"}}, "at_the_top": {"bonds_to_the_slab_Å": {"C1–N(s)": [1.35], "C1–Ti(s)": [2.12, 2.54], "H2–Ti(s)": [1.8]}, "own_bonds_Å": {"C1–O3": 1.38, "O3–H4": 0.97}, "bader_charge_e": -0.32, "bader_charges_e": {"C1": 0.63, "H2": -0.42, "O3": -1.1, "H4": 0.56}, "work_function_eV": {"clean": 3.17, "with_it": 3.27}, "d_band_centre_of_the_bonded_atoms_when_clean_eV": 0.79, "largest_move_of_a_slab_atom_Å": 0.19, "wavenumbers_cm-1": "337i 120 163 387 462 479 580 808 1094 1242 1429 3649", "structure_Å": "C1 0.00 0.00 1.24; H2 0.01 2.00 1.79; O3 0.81 -0.40 2.29; H4 0.26 -0.41 3.09; Ti(s) 0.13 2.21 0.01; Ti(s) -1.63 -0.38 -0.06; N(s) 0.65 0.05 0.05"}}, "run_times": ["a search for a fragment's poses with the learned potential PET-MAD (100 atoms): 164 s on 16 vCPUs (Intel Xeon).", "a search for a step's saddles with the learned potential PET-MAD (100 atoms): 1,740 s on 16 vCPUs (AMD EPYC).", "rev-vdW-DF2 search for a saddle and its ends in our DFT code, with the learned potential PET-MAD choosing the steps (100 atoms): 580 s on 16 vCPUs (AMD EPYC).", "rev-vdW-DF2 relaxation of a slab in our DFT code (96 atoms): 72 s on 16 vCPUs (Intel Xeon).", "rev-vdW-DF2 single point on a slab in our DFT code, with a search for lower electronic states, 3 runs (96 to 100 atoms): 50 to 393 s each on 16 vCPUs (AMD EPYC, Intel Xeon).", "r²SCAN+rVV10 single point on a slab in our DFT code, with a search for lower electronic states, 2 runs (96 to 100 atoms): 131 to 272 s each on 16 vCPUs (AMD EPYC, Intel Xeon).", "optB88-vdW single point on a slab in our DFT code, with a search for lower electronic states, 2 runs (96 to 100 atoms): 75 to 105 s each on 16 vCPUs (Intel Xeon).", "RPBE single point on a slab in our DFT code, with a search for lower electronic states, 2 runs (96 to 100 atoms): 47 to 79 s each on 16 vCPUs (Intel Xeon).", "searches for saddles and their ends with a learned potential, and not DFT (100 atoms): 17 s on one shared H100.", "rev-vdW-DF2 force constants of an adsorbate by finite differences in our DFT code (100 atoms): 312 s on 16 vCPUs (AMD EPYC)."]}